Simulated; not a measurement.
{"material": "amorphous SiO₂/largely crystalline HfO₂ with an oxide layer of 75% Sr and 25% Ca", "family": "dipole layers between amorphous silica and largely crystalline hafnia", "design": {"dopant": "Sr", "codopant": "Ca", "share": 25}, "added_cations_1e14_per_cm2": {"Ca": 1.81, "Sr": 5.44}, "method": "Learned potentials made this structure. NEP89 quenched the two films, and PET-MAD relaxed them, and then, with every mass set to 25 u, melted the middle of the stack at 5000 K, held it at 3200 K for 4.5 ps, cooled it to 1400 K in 9 ps and then to 100 K, and relaxed it. r²SCAN at 500 eV (PAW, Γ point, dipole correction) then relaxed it for up to 12 steps, towards 0.12 eV/Å. Atoms tagged 0 stayed where the potentials put them, and those tagged 2 moved as one body. The undoped stacks' and crystalline oxides' values were calculated beforehand in the DFT code, with the same PAW files. A threshold shift is the vacuum step of a blank, which is the same stack with a layer of HfO₂, less this stack's.", "check_against_measurements": "This method missed its check: for six elements, differences between mean shifts were 0.32 V off, where 0.25 was allowed and predicting no change gives 0.44. That supports a large change's direction, and not its size. The other quantities are unchecked. No measured shift was compared for Ca. Measured with Sr alone, in other stacks: the most negative of five caps of unknown dose (Kirsch et al., Applied Physics Letters, 2008), whose shifts were 0.25 to 0.6 V in size (Sivasubramani et al., VLSI Symposium 2007).", "limits": "There is no silicon channel, gate metal or fixed charge, and the layer was put at the interface by hand. The potentials have no explicit long-range electrostatics. PET-MAD's energies favour large dipoles more than r²SCAN's do, so it probably exaggerates differences between layers. The slab's free faces can set its gap. The melt's height is fixed by an assumed volume for each oxide, which the added thickness mostly repeats.", "note": "This is one small glass. Its step scatters from glass to glass by 0.6 to 1.2 V, depending on the layer, so only the mean of many is a prediction. A state's shares are as the DFT code divides it among the atoms, and another division would give other shares.", "zero_of_the_shifts": "The blank only adds HfO₂ to HfO₂, which should shift nothing, yet its vacuum step lies 0.26 ± 0.05 V from that of the stack with no layer, for an unknown cause. So the zero of these shifts is unsure by about that much, and those from the blank were mostly more negative than the measured ones.", "threshold_shift_of_all_cells_V": {"mean": -1.085, "standard_error": 0.088, "cells": 127, "mean_from_the_stack_with_no_layer": -0.816}, "r2SCAN": {"vacuum_step_hafnia_less_silica_eV": -2.205, "slab_gap_eV": 2.815, "highest_filled_state_shares": {"O": 0.95, "Si": 0.04, "Hf": 0.0, "Sr": 0.02, "Ca": 0.0}, "lowest_empty_state_shares": {"O": 0.4, "Si": 0.0, "Hf": 0.6, "Sr": 0.0, "Ca": 0.0}, "threshold_shift_V": 0.597, "largest_force_left_eV_per_angstrom": 0.115, "dopants": {"Ca": {"effective_coordination_number": 5.41, "oxygen_bond_angstrom": 2.384, "share_of_its_oxygens_on_Si": 0.25, "share_of_its_oxygens_on_Hf": 0.75}, "Sr": {"effective_coordination_number": 5.29, "oxygen_bond_angstrom": 2.513, "share_of_its_oxygens_on_Si": 0.66, "share_of_its_oxygens_on_Hf": 0.38}}, "Si_O_Si_bridges": 43, "oxygens_on_one_Si": 10, "O_O_bonds": 0}, "structure_from_the_learned_potentials": {"cell_angstrom": [10.5, 10.5, 29.0], "elements": "O O O Si O Si O Si O O O Si Si O Si O Si O O Si O O O Si Si O O O Si Si O Si O Si O Si O Si O Si O O Si O Si O O O O Si O O O O O O O O O O Si O Si O Si O O O O O Si O Hf Hf O Hf O O O O O O Hf O Hf Hf O Hf O Hf O O O O O Hf Hf Hf O O Hf O Hf O O O O Hf Hf O O O Hf O O O Hf O O Hf O O O Hf O O O O O O Hf O Hf O O O Hf O O Hf O O Hf O O O Sr Ca Sr Sr Ca Sr O O O Sr Sr O O O", "tags": "1110100110100011111010010000001110010101011001001011010100111100100011102221121221221211112211121112121211212121221211222122212121112122121212211111111111111111", "positions_angstrom": [[2.5, 5.847, 10.051], [7.674, 2.526, 12.154], [4.618, 0.363, 9.945], [3.048, 6.274, 8.572], [8.014, 6.853, 11.489], [3.704, 4.766, 6.107], [3.866, 1.414, 7.618], [5.331, 9.8, 10.934], [2.138, 10.007, 13.028], [5.513, 8.206, 5.492], [9.006, 4.775, 12.573], [8.765, 9.824, 6.425], [5.03, 0.634, 8.434], [2.208, 0.648, 5.669], [2.549, 9.186, 11.744], [4.187, 8.999, 11.739], [5.645, 7.421, 9.112], [6.146, 8.793, 9.845], [8.332, 1.233, 9.948], [8.962, 6.721, 6.616], [1.762, 5.183, 12.638], [8.94, 5.704, 7.896], [10.147, 10.12, 5.581], [1.641, 6.23, 11.365], [7.987, 1.631, 8.412], [7.657, 6.452, 5.646], [0.04, 3.918, 9.053], [5.44, 9.821, 7.543], [5.764, 9.775, 5.936], [8.961, 4.293, 8.692], [3.295, 3.162, 13.464], [6.432, 6.386, 11.835], [0.968, 1.392, 9.29], [3.611, 1.467, 6.017], [2.461, 5.691, 5.504], [9.391, 6.322, 12.223], [8.666, 0.412, 7.615], [0.151, 3.074, 15.091], [1.766, 6.825, 7.751], [0.963, 10.223, 9.272], [6.324, 6.992, 7.69], [8.068, 4.302, 10.067], [1.98, 3.499, 12.682], [6.371, 1.542, 8.484], [6.106, 6.777, 6.084], [6.39, 10.278, 11.993], [8.414, 3.063, 7.762], [5.112, 5.533, 5.681], [2.189, 9.718, 10.251], [1.471, 6.856, 6.142], [5.764, 6.374, 10.346], [10.19, 9.5, 9.785], [4.819, 0.511, 5.341], [0.036, 6.35, 11.074], [8.879, 8.308, 7.021], [6.5, 4.791, 12.196], [3.632, 4.993, 7.728], [3.628, 3.132, 5.695], [2.067, 7.633, 12.015], [1.156, 4.158, 15.776], [8.817, 1.576, 11.462], [6.015, 7.156, 13.148], [1.202, 9.896, 6.087], [1.726, 8.403, 5.607], [7.845, 4.05, 11.67], [1.096, 9.805, 7.691], [4.09, 7.516, 8.771], [7.354, 10.024, 5.608], [9.2, 0.343, 12.333], [1.905, 3.17, 11.06], [0.667, 2.763, 10.08], [10.402, 6.494, 5.874], [4.194, 9.419, 23.225], [9.451, 9.414, 23.238], [5.341, 0.666, 23.659], [3.278, 9.409, 19.485], [2.198, 4.154, 19.828], [0.414, 2.414, 21.841], [9.974, 1.938, 18.568], [5.666, 5.918, 21.84], [5.337, 4.169, 23.655], [9.458, 7.476, 19.342], [4.19, 5.916, 23.225], [8.197, 2.414, 21.655], [5.819, 0.67, 18.087], [1.532, 0.666, 22.123], [6.608, 7.747, 16.242], [8.396, 8.788, 16.267], [2.149, 2.09, 17.756], [8.319, 5.856, 19.577], [0.417, 9.416, 21.842], [8.192, 5.918, 21.654], [1.843, 0.642, 19.969], [6.016, 3.928, 15.945], [7.22, 5.831, 17.918], [1.527, 7.665, 22.119], [6.004, 4.126, 17.869], [3.093, 2.218, 19.513], [6.962, 7.706, 19.881], [2.901, 0.671, 23.598], [0.697, 0.615, 17.724], [0.094, 7.66, 23.653], [0.481, 8.01, 18.06], [5.336, 7.666, 23.656], [2.064, 9.415, 17.888], [7.257, 2.367, 17.882], [8.155, 0.666, 23.616], [5.744, 7.453, 18.174], [4.191, 2.416, 23.227], [4.905, 9.295, 18.016], [2.94, 5.912, 21.636], [7.552, 9.743, 17.842], [1.528, 4.164, 22.12], [2.946, 9.427, 21.638], [9.729, 7.159, 16.585], [5.672, 9.419, 21.846], [8.4, 2.537, 19.532], [10.385, 9.558, 16.556], [2.897, 4.167, 23.594], [9.449, 2.412, 23.237], [0.412, 5.913, 21.837], [4.579, 5.674, 18.149], [8.151, 7.667, 23.611], [6.782, 4.167, 22.137], [0.094, 4.163, 23.655], [6.95, 4.138, 19.971], [2.944, 2.414, 21.637], [9.51, 4.333, 19.427], [2.898, 7.668, 23.588], [7.317, 0.674, 19.974], [8.409, 9.347, 19.62], [1.651, 6.301, 17.831], [9.446, 5.912, 23.236], [4.676, 2.7, 18.314], [8.151, 4.165, 23.611], [8.201, 9.424, 21.655], [2.901, 6.095, 19.412], [0.098, 0.663, 23.658], [1.705, 7.734, 19.977], [6.786, 0.667, 22.14], [4.414, 0.618, 19.652], [5.671, 2.416, 21.847], [6.781, 7.667, 22.137], [5.486, 0.906, 16.175], [0.691, 2.857, 13.545], [4.24, 7.602, 19.69], [0.126, 10.436, 14.078], [0.695, 3.991, 17.979], [7.523, 5.597, 14.946], [1.025, 6.378, 14.949], [7.465, 1.947, 15.478], [5.684, 9.349, 14.147], [8.022, 10.081, 14.915], [0.334, 1.614, 15.852], [9.666, 7.091, 13.595], [8.364, 9.168, 10.888], [3.683, 2.684, 15.688], [10.003, 2.618, 11.186], [9.102, 3.526, 15.236], [10.183, 9.821, 19.051]]}, "structure_after_r2SCAN": {"cell_angstrom": [10.5, 10.5, 29.0], "elements": "O O O Si O Si O Si O O O Si Si O Si O Si O O Si O O O Si Si O O O Si Si O Si O Si O Si O Si O Si O O Si O Si O O O O Si O O O O O O O O O O Si O Si O Si O O O O O Si O Hf Hf O Hf O O O O O O Hf O Hf Hf O Hf O Hf O O O O O Hf Hf Hf O O Hf O Hf O O O O Hf Hf O O O Hf O O O Hf O O Hf O O O Hf O O O O O O Hf O Hf O O O Hf O O Hf O O Hf O O O Sr Ca Sr Sr Ca Sr O O O Sr Sr O O O", "tags": "1110100110100011111010010000001110010101011001001011010100111100100011102221121221221211112211121112121211212121221211222122212121112122121212211111111111111111", "positions_angstrom": [[2.549, 5.821, 10.038], [7.774, 2.562, 12.222], [4.612, 0.343, 9.94], [3.048, 6.274, 8.572], [8.048, 6.867, 11.403], [3.704, 4.766, 6.107], [3.866, 1.414, 7.618], [5.368, 9.771, 10.882], [2.434, 9.935, 13.046], [5.513, 8.206, 5.492], [9.071, 4.836, 12.524], [8.765, 9.824, 6.425], [5.03, 0.634, 8.434], [2.208, 0.648, 5.669], [2.664, 9.116, 11.711], [4.268, 8.827, 11.577], [5.649, 7.424, 9.1], [6.205, 8.799, 9.789], [8.353, 1.283, 9.952], [8.962, 6.721, 6.616], [1.829, 5.12, 12.522], [8.94, 5.704, 7.896], [10.147, 10.12, 5.581], [1.671, 6.214, 11.31], [7.987, 1.631, 8.412], [7.657, 6.452, 5.646], [0.04, 3.918, 9.053], [5.44, 9.821, 7.543], [5.764, 9.775, 5.936], [8.961, 4.293, 8.692], [3.552, 3.159, 13.158], [6.469, 6.408, 11.799], [0.882, 1.326, 9.298], [3.611, 1.467, 6.017], [2.461, 5.691, 5.504], [9.438, 6.375, 12.12], [8.666, 0.412, 7.615], [0.429, 3.133, 14.877], [1.766, 6.825, 7.751], [0.953, 10.162, 9.278], [6.324, 6.992, 7.69], [8.073, 4.293, 10.065], [2.182, 3.466, 12.476], [6.371, 1.542, 8.484], [6.106, 6.777, 6.084], [6.388, 10.301, 11.955], [8.414, 3.063, 7.762], [5.112, 5.533, 5.681], [2.193, 9.709, 10.274], [1.471, 6.856, 6.142], [5.775, 6.374, 10.33], [10.228, 9.351, 9.777], [4.819, 0.511, 5.341], [0.084, 6.347, 10.982], [8.879, 8.308, 7.021], [6.558, 4.821, 12.198], [3.632, 4.993, 7.728], [3.628, 3.132, 5.695], [2.079, 7.596, 12.032], [1.46, 4.244, 15.461], [8.888, 1.63, 11.438], [6.096, 7.209, 13.101], [1.202, 9.896, 6.087], [1.726, 8.403, 5.607], [7.892, 4.082, 11.669], [1.096, 9.805, 7.691], [4.09, 7.516, 8.771], [7.354, 10.024, 5.608], [9.317, 0.382, 12.253], [2.011, 3.128, 10.879], [0.687, 2.748, 10.022], [10.402, 6.494, 5.874], [4.625, 9.47, 22.883], [9.881, 9.466, 22.895], [5.771, 0.718, 23.317], [3.675, 9.455, 19.132], [2.594, 4.203, 19.502], [0.845, 2.466, 21.498], [10.422, 1.97, 18.397], [6.097, 5.969, 21.498], [5.767, 4.22, 23.312], [9.862, 7.523, 19.074], [4.621, 5.967, 22.882], [8.627, 2.466, 21.312], [6.217, 0.717, 17.753], [1.962, 0.718, 21.78], [6.96, 7.822, 15.964], [8.754, 8.849, 15.929], [2.557, 2.137, 17.432], [8.71, 5.909, 19.219], [0.848, 9.467, 21.5], [8.622, 5.969, 21.311], [2.26, 0.677, 19.628], [6.32, 3.958, 15.633], [7.591, 5.87, 17.565], [1.957, 7.716, 21.776], [6.392, 4.152, 17.546], [3.497, 2.264, 19.178], [7.36, 7.746, 19.549], [3.331, 0.722, 23.255], [1.087, 0.659, 17.456], [0.524, 7.712, 23.31], [0.854, 8.053, 17.755], [5.767, 7.718, 23.313], [2.45, 9.465, 17.539], [7.655, 2.404, 17.532], [8.585, 0.718, 23.273], [6.123, 7.489, 17.87], [4.622, 2.467, 22.884], [5.286, 9.335, 17.674], [3.37, 5.964, 21.293], [7.935, 9.792, 17.525], [1.958, 4.216, 21.777], [3.376, 9.478, 21.295], [10.08, 7.195, 16.348], [6.102, 9.47, 21.503], [8.784, 2.584, 19.189], [10.716, 9.612, 16.267], [3.328, 4.219, 23.251], [9.879, 2.463, 22.894], [0.842, 5.964, 21.494], [4.963, 5.704, 17.83], [8.582, 7.718, 23.268], [7.213, 4.218, 21.794], [0.524, 4.214, 23.312], [7.349, 4.2, 19.639], [3.375, 2.465, 21.294], [9.881, 4.392, 19.035], [3.328, 7.72, 23.245], [7.715, 0.728, 19.647], [8.803, 9.392, 19.287], [2.056, 6.354, 17.493], [9.876, 5.964, 22.894], [5.076, 2.751, 18.016], [8.581, 4.217, 23.268], [8.631, 9.475, 21.312], [3.299, 6.139, 19.063], [0.528, 0.715, 23.315], [2.118, 7.788, 19.64], [7.217, 0.719, 21.797], [4.817, 0.658, 19.31], [6.101, 2.468, 21.504], [7.212, 7.719, 21.795], [5.797, 0.962, 15.867], [0.959, 2.747, 13.364], [4.636, 7.65, 19.357], [0.404, 10.601, 13.879], [1.092, 4.017, 17.668], [7.85, 5.686, 14.811], [1.326, 6.502, 14.671], [7.712, 2.011, 14.972], [5.819, 9.396, 14.125], [8.288, 10.175, 14.665], [0.616, 1.716, 15.699], [9.746, 7.172, 13.474], [8.38, 9.21, 10.881], [4.036, 2.758, 15.374], [10.061, 2.685, 11.182], [9.389, 3.576, 15.016], [10.586, 9.848, 18.762]]}, "run_times": ["melt and quench of 2 cells with the learned potential PET-MAD, 64 runs (160 atoms): 2,532 to 5,174 s each on 4 vCPUs (AMD EPYC, Intel Xeon).", "r²SCAN relaxation, 127 runs (160 atoms): 103 to 1,049 s each on 16 vCPUs (AMD EPYC, Intel Xeon).", "HSE06 single point, 4 runs (160 atoms): 415 to 643 s each on 16 vCPUs (AMD EPYC)."]}